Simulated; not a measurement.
{"material": "amorphous Sc₀.₆Ca₀.₄O₁.₃ on GaN", "family": "amorphous insulators on GaN and silicon carbide", "design": {"channel": "GaN", "host": "Sc", "guest": "Ca", "share": 0.4, "nitrogen": 0}, "what": "one cell of amorphous Sc₀.₆Ca₀.₄O₁.₃", "formula": "Ca19Sc28O61", "method": "Quenched from the melt with the learned potential PET-MAD, which also gave the vibrations, and relaxed with its cell in r²SCAN (our DFT code). The gap with vibrations is from one snapshot, so its difference from the gap at rest is noisy. A gap is at Γ. It passes over one filled level for every 20 anions, and up to as many empty ones that are spread over fewer than ten atoms. Our DFT code is version 0.2.0, and VASP is version 6.6.1, in our patched build r10. PET-MAD gives forces in two ways, as the gradient of its energy and by a quicker direct prediction, which needn't agree with it. This cell was quenched with the gradient, and the glasses in the method's own check against measurements with the direct forces. The optical permittivity is from r²SCAN in VASP.", "check_against_measurements": {"summary": "Barriers for holes were compared with 18 photoemission values from three groups, mostly of simple oxides on GaN. A change of insulator within one group's values was 0.63 eV off, against 1.03 eV for predicting no change, but among the metal oxides alone it was hardly better than predicting no change. Barriers for electrons failed the same check (1.6 eV off, no better than no change), and oxynitrides, the interface's own dipole and the other properties are unchecked.", "properties": {"barrier for holes": {"bar": "missed, with an error in a change of 0.63 eV, where 0.5 was allowed and predicting no change gives 1.03", "least_change_taken_as_resolved": "0.65 eV"}}, "failed": {"barrier for electrons": "an error in a change of 1.63 eV, against a bar of 0.50 and 1.60 for predicting no change"}}, "known_limit": "Against 12 measured cases on GaN and SiC, ten of this method's conduction edges were within about 0.8 eV, as often high as low. MgO's was about 3 eV too low, and that of an oxide of Al and Ti 1.5 eV too high. So a change in the barrier for electrons between insulators was no better than predicting none.", "caveats": ["By our own rule, a cell is partly crystallised if its cations' strongest Bragg peak is over half a perfect crystal's. Glassy ones have 0.15 to 0.4 of it, and some lie between.", "The hybrid's gaps of these glasses can miss those of real films by about 2 eV either way. Silica's is 9.9 eV against a measured 8.9 (Afanas'ev and Stesmans, 2000), and MgO's barriers on GaN are 2.3 eV for holes and 0.1 for electrons, against a measured 1.2 and 2.8 (Supardan and colleagues, 2019)."], "quench_ps": 14.1, "partly_crystallised": false, "density_g_cm3": 3.271, "optical_permittivity_zz": 3.669, "gap_ev": {"r2scan": 4.214, "hse06": 5.219, "dielectric_dependent_pbe0": 6.16, "dielectric_dependent_pbe0_with_vibrations": 6.035}, "cations": {"Ca": {"anions_around": 5.579, "median_bond_angstrom": 2.343}, "Sc": {"anions_around": 5.286, "median_bond_angstrom": 2.083}}, "largest_force_left_ev_angstrom": 0.012, "structure_from_learned_potential": {"lattice_angstrom": [[11.457, 0.0, 0.0], [0.0, 11.457, 0.0], [0.0, 0.0, 11.457]], "sites_fractional": [["Sc", 0.0779, 0.6276, 0.2646], ["Ca", 0.8361, 0.1139, 0.2201], ["Sc", 0.4167, 0.9747, 0.1594], ["O", 0.0842, 0.9557, 0.725], ["Ca", 0.6909, 0.1349, 0.7399], ["O", 0.9666, 0.4878, 0.1795], ["Ca", 0.8217, 0.8333, 0.2772], ["Sc", 0.2253, 0.0531, 0.6735], ["O", 0.9897, 0.9661, 0.2555], ["O", 0.5843, 0.5296, 0.8083], ["O", 0.1824, 0.4418, 0.9437], ["Sc", 0.4365, 0.5039, 0.8951], ["O", 0.2364, 0.9981, 0.2652], ["O", 0.7224, 0.2363, 0.9022], ["O", 0.3568, 0.371, 0.7652], ["O", 0.8102, 0.1866, 0.6067], ["Sc", 0.8413, 0.3099, 0.4846], ["Sc", 0.9392, 0.6587, 0.803], ["Ca", 0.2348, 0.7779, 0.7103], ["Sc", 0.2485, 0.0106, 0.9426], ["Ca", 0.3194, 0.5009, 0.3782], ["Ca", 0.1693, 0.6422, 0.983], ["O", 0.1865, 0.6467, 0.5835], ["O", 0.728, 0.4976, 0.0689], ["Sc", 0.2864, 0.421, 0.1019], ["O", 0.1925, 0.7671, 0.3113], ["O", 0.8826, 0.9211, 0.5793], ["Ca", 0.609, 0.6046, 0.1856], ["Sc", 0.7933, 0.6439, 0.4842], ["O", 0.368, 0.1065, 0.0265], ["O", 0.1258, 0.4922, 0.3687], ["O", 0.6369, 0.4336, 0.2889], ["O", 0.1111, 0.1826, 0.6464], ["O", 0.4455, 0.5673, 0.5704], ["O", 0.4326, 0.6198, 0.0303], ["Sc", 0.5284, 0.7413, 0.432], ["O", 0.7828, 0.0273, 0.0373], ["Sc", 0.4327, 0.2545, 0.6037], ["O", 0.548, 0.2654, 0.4672], ["Sc", 0.1181, 0.8891, 0.1618], ["Sc", 0.0371, 0.3575, 0.2944], ["O", 0.1461, 0.2199, 0.365], ["O", 0.4619, 0.6243, 0.3284], ["O", 0.4272, 0.3589, 0.9961], ["O", 0.9295, 0.5253, 0.9112], ["Sc", 0.1501, 0.319, 0.803], ["Sc", 0.3929, 0.2332, 0.8792], ["O", 0.67, 0.233, 0.1803], ["O", 0.1648, 0.9548, 0.5056], ["O", 0.7802, 0.4742, 0.5113], ["O", 0.5749, 0.8117, 0.7934], ["Ca", 0.7461, 0.8347, 0.6905], ["Sc", 0.5362, 0.2878, 0.2814], ["O", 0.224, 0.5702, 0.1635], ["O", 0.4076, 0.835, 0.5373], ["O", 0.2923, 0.865, 0.0624], ["O", 0.4675, 0.119, 0.2479], ["O", 0.8673, 0.2925, 0.3149], ["O", 0.357, 0.6366, 0.7891], ["O", 0.0818, 0.7455, 0.8399], ["Sc", 0.7109, 0.8747, 0.994], ["Ca", 0.4781, 0.9582, 0.6828], ["Sc", 0.9914, 0.9106, 0.8665], ["O", 0.7378, 0.7641, 0.1141], ["Ca", 0.8729, 0.6309, 0.0689], ["Sc", 0.2941, 0.5139, 0.6523], ["Ca", 0.436, 0.7963, 0.9295], ["O", 0.6889, 0.7052, 0.3553], ["O", 0.3641, 0.1006, 0.5701], ["O", 0.5002, 0.169, 0.7592], ["O", 0.145, 0.3211, 0.1437], ["O", 0.6473, 0.6996, 0.5775], ["O", 0.8448, 0.7934, 0.8739], ["Ca", 0.2777, 0.1903, 0.2222], ["Sc", 0.0199, 0.3846, 0.0253], ["Ca", 0.6019, 0.1337, 0.0379], ["Sc", 0.086, 0.0544, 0.3774], ["O", 0.9464, 0.1056, 0.4597], ["O", 0.9007, 0.673, 0.6354], ["O", 0.003, 0.2764, 0.8811], ["Sc", 0.9638, 0.0779, 0.6491], ["O", 0.4478, 0.8714, 0.3068], ["O", 0.8976, 0.268, 0.0863], ["O", 0.721, 0.9993, 0.341], ["O", 0.319, 0.9342, 0.7997], ["O", 0.3168, 0.3677, 0.5283], ["Ca", 0.7394, 0.4327, 0.8909], ["Ca", 0.5886, 0.4704, 0.4725], ["Ca", 0.0295, 0.5384, 0.5413], ["Sc", 0.7851, 0.0342, 0.4938], ["O", 0.8788, 0.0435, 0.8053], ["O", 0.04, 0.7347, 0.12], ["O", 0.083, 0.9776, 0.9994], ["O", 0.9444, 0.6882, 0.3894], ["O", 0.6436, 0.9964, 0.5931], ["O", 0.3783, 0.3626, 0.2452], ["Ca", 0.531, 0.0387, 0.4145], ["Ca", 0.0301, 0.8041, 0.5307], ["O", 0.546, 0.9289, 0.0415], ["O", 0.2398, 0.1586, 0.8321], ["Ca", 0.3528, 0.7111, 0.1916], ["Sc", 0.8734, 0.1662, 0.9443], ["Sc", 0.2898, 0.8785, 0.4043], ["Sc", 0.7738, 0.3749, 0.1848], ["Sc", 0.5292, 0.6555, 0.7012], ["Sc", 0.1537, 0.2996, 0.5259], ["O", 0.1351, 0.4249, 0.6684], ["O", 0.9986, 0.3578, 0.4868]]}, "structure_after_r2scan": {"lattice_angstrom": [[11.576, 0.234, 0.059], [0.234, 11.413, -0.203], [0.059, -0.203, 11.523]], "sites_fractional": [["Sc", 0.0826, 0.6321, 0.2601], ["Ca", 0.8408, 0.1109, 0.2244], ["Sc", 0.412, 0.9776, 0.1392], ["O", 0.0719, 0.9477, 0.7194], ["Ca", 0.678, 0.1436, 0.7423], ["O", 0.982, 0.4886, 0.1774], ["Ca", 0.8267, 0.8291, 0.2854], ["Sc", 0.2082, 0.0525, 0.6728], ["O", 0.9891, 0.9656, 0.2562], ["O", 0.6105, 0.5242, 0.8104], ["O", 0.167, 0.4057, 0.947], ["Sc", 0.4629, 0.509, 0.9016], ["O", 0.2258, 0.9991, 0.2593], ["O", 0.7055, 0.2345, 0.9132], ["O", 0.3941, 0.3782, 0.7535], ["O", 0.8035, 0.1958, 0.6159], ["Sc", 0.8747, 0.3022, 0.4936], ["Sc", 0.9239, 0.6642, 0.8017], ["Ca", 0.2236, 0.7711, 0.7351], ["Sc", 0.2404, 0.0194, 0.9382], ["Ca", 0.3307, 0.5061, 0.3784], ["Ca", 0.1252, 0.6081, 0.9764], ["O", 0.2049, 0.6476, 0.5913], ["O", 0.7359, 0.4883, 0.0825], ["Sc", 0.2807, 0.405, 0.0996], ["O", 0.1936, 0.7678, 0.2947], ["O", 0.8761, 0.9295, 0.5702], ["Ca", 0.6093, 0.6105, 0.1914], ["Sc", 0.805, 0.6373, 0.4848], ["O", 0.3558, 0.1179, 0.021], ["O", 0.1383, 0.5031, 0.3622], ["O", 0.6273, 0.4318, 0.3054], ["O", 0.086, 0.1845, 0.6532], ["O", 0.465, 0.5795, 0.5629], ["O", 0.4737, 0.6338, 0.0271], ["Sc", 0.5294, 0.7134, 0.4491], ["O", 0.7824, 0.0276, 0.0442], ["Sc", 0.4324, 0.2587, 0.6077], ["O", 0.5491, 0.2588, 0.474], ["Sc", 0.1137, 0.8893, 0.1537], ["Sc", 0.05, 0.3627, 0.3063], ["O", 0.1512, 0.2164, 0.3729], ["O", 0.4521, 0.6365, 0.3193], ["O", 0.4212, 0.3657, 0.9902], ["O", 0.9345, 0.5383, 0.9146], ["Sc", 0.112, 0.3104, 0.8018], ["Sc", 0.3783, 0.2419, 0.8703], ["O", 0.6704, 0.2286, 0.1946], ["O", 0.1657, 0.9563, 0.498], ["O", 0.8003, 0.4682, 0.5134], ["O", 0.565, 0.814, 0.7754], ["Ca", 0.7418, 0.8461, 0.6841], ["Sc", 0.5323, 0.2824, 0.2945], ["O", 0.2277, 0.5668, 0.1371], ["O", 0.432, 0.8622, 0.5002], ["O", 0.2915, 0.875, 0.0459], ["O", 0.47, 0.1154, 0.2417], ["O", 0.8809, 0.3035, 0.3213], ["O", 0.3735, 0.6323, 0.7952], ["O", 0.0667, 0.7416, 0.8436], ["Sc", 0.7135, 0.8769, 0.0033], ["Ca", 0.4724, 0.9599, 0.6738], ["Sc", 0.9827, 0.9114, 0.8659], ["O", 0.739, 0.7667, 0.1222], ["Ca", 0.8694, 0.6241, 0.082], ["Sc", 0.3096, 0.5116, 0.6567], ["Ca", 0.4409, 0.7992, 0.9222], ["O", 0.6904, 0.7006, 0.3637], ["O", 0.313, 0.145, 0.5749], ["O", 0.4848, 0.1565, 0.7546], ["O", 0.1433, 0.3072, 0.1532], ["O", 0.6642, 0.6894, 0.5867], ["O", 0.832, 0.8043, 0.869], ["Ca", 0.2796, 0.1864, 0.2315], ["Sc", 0.0158, 0.3642, 0.0438], ["Ca", 0.5917, 0.1415, 0.0471], ["Sc", 0.0834, 0.0561, 0.377], ["O", 0.9372, 0.1172, 0.4587], ["O", 0.9126, 0.6779, 0.631], ["O", 0.9627, 0.2858, 0.8806], ["Sc", 0.949, 0.0781, 0.6532], ["O", 0.4342, 0.8729, 0.2688], ["O", 0.8921, 0.2575, 0.0955], ["O", 0.7271, 0.9975, 0.34], ["O", 0.3079, 0.9399, 0.7873], ["O", 0.3251, 0.3802, 0.5265], ["Ca", 0.7614, 0.4233, 0.8994], ["Ca", 0.6132, 0.4467, 0.4967], ["Ca", 0.0541, 0.5425, 0.5451], ["Sc", 0.7747, 0.0477, 0.4946], ["O", 0.867, 0.0433, 0.8058], ["O", 0.032, 0.735, 0.1189], ["O", 0.0766, 0.9812, 0.9931], ["O", 0.951, 0.6906, 0.3874], ["O", 0.6414, 0.0023, 0.5944], ["O", 0.3765, 0.3575, 0.244], ["Ca", 0.5389, 0.9998, 0.3852], ["Ca", 0.0315, 0.8119, 0.5324], ["O", 0.5469, 0.9376, 0.0264], ["O", 0.2245, 0.1666, 0.8295], ["Ca", 0.3522, 0.7079, 0.1705], ["Sc", 0.8561, 0.1614, 0.9505], ["Sc", 0.2922, 0.8797, 0.3812], ["Sc", 0.7662, 0.369, 0.2028], ["Sc", 0.5483, 0.6494, 0.7075], ["Sc", 0.1781, 0.285, 0.5369], ["O", 0.1534, 0.4229, 0.68], ["O", 0.0258, 0.3624, 0.4923]]}, "run_times": ["r²SCAN and HSE06 on the channel's crystal in our DFT code (4 atoms): 11 s on 16 vCPUs (Intel Xeon).", "melt and quench of the insulator on the channel with PET-MAD, 10 runs (292 atoms): 1,396 to 2,724 s each on 16 vCPUs (AMD EPYC).", "r²SCAN relaxation of the stack in our DFT code, 10 runs (382 atoms): 433 to 1,124 s each on 16 vCPUs (Intel Xeon).", "melt, quench and vibrations of the glass with PET-MAD, on its energy's gradient, 6 runs (108 atoms): 2,335 to 2,747 s each on 4 vCPUs (Intel Xeon).", "r²SCAN relaxation of the glass in our DFT code, 6 runs (108 atoms): 137 to 503 s each on 16 vCPUs (AMD EPYC, Intel Xeon).", "levels of the glass in our DFT code, once with HSE06 and twice with dielectric-dependent PBE0, 6 runs (108 atoms): 348 to 653 s each on 16 vCPUs (AMD EPYC, Intel Xeon)."]}